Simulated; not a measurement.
{"formula": "Ba2SrSnO", "space_group": "Imma", "property": "orbital make-up of the electronic states", "method": {"name": "r²SCAN+rVV10, with Löwdin's projections of the states", "program": "our DFT code", "known_error": "In our tests on 61 crystals, our DFT code and VASP agreed within 0.05 eV on a centre and 1 point on a share nine times in ten, but another choice of orbitals often changes a share by 10 to 60% of itself, and typically moves a centre by 0.1 eV, or by 0.3 for an early metal's d and 0.7 for a metal's p."}, "notes": ["Our DFT code projects the states on free atoms' orbitals, made orthogonal by Löwdin's method, and our own script averages over energy, so counts and shares are approximate.", "A shell's centre is the mean energy of the middle 80% of its filled states, over all its element's atoms, and its marks are the means around their 10% and 90% points. Its count includes its share of the bonds, so a formally empty shell has one too.", "What a shell has below the lowest energy that is counted, as in the 2s bands of N, O and F, is left out, so its count can be short.", "Energies are from the Fermi level, and states are counted down to −12 eV, or −17 for Ba 5p and Sn 5s. A shell may have gaps between its marks, so its centre is a mean and needn't be a level. Weight in a distant band can pull a mark far out, and the centre too.", "Densities of states are of both spins, and are converged to about 5%, except beside narrow peaks and in dips. Those at the Fermi level are averaged over about 0.1 eV, so beside a steep edge they take in its tail.", "The rest of the states lies in shells that aren't named, such as most elements' outer s, or in no orbital, as between the atoms. Most metals' empty p shells aren't projected on, so their neighbours' counts and shares take in part of that weight.", "The empty d shells of Ba and Sr are projected on for the shares, and not for the counts.", "The d shells of Ba and Sr are wide enough to take in part of the neighbours' states, so their weight at the Fermi level can be too high.", "These states are calculated without spin–orbit coupling, which would split Ba 5p and Sn 5p."], "caution": "The crystal's structure or ground state is in some doubt; see the notes after the results.", "structure": {"cell": {"a": 7.627, "b": 10.451, "c": 7.654}, "sites": [["Ba", "8g", 0.25, 0.0105, 0.25], ["Sr", "4e", 0, 0.25, 0.9766], ["Sn", "4e", 0, 0.25, 0.5057], ["O", "4a", 0, 0, 0]], "relaxed_in": "r²SCAN+rVV10", "starting_structure": "a calculated one, made by putting other elements into a structure from the Materials Project or the Crystallography Open Database and relaxing it with the learned potential PET-OMat"}, "values": {"filled_shells": {"Ba 5p": {"electrons_per_atom": 5.9, "centre_eV": -14.01, "lower_mark_eV": -14.4, "upper_mark_eV": -13.6}, "Sn 5s": {"electrons_per_atom": 1.7, "centre_eV": -6.59, "lower_mark_eV": -6.8, "upper_mark_eV": -6.4}, "Sn 5p": {"electrons_per_atom": 4.3, "centre_eV": -1.24, "lower_mark_eV": -2.0, "upper_mark_eV": -0.7}, "O 2p": {"electrons_per_atom": 5.3, "centre_eV": -4.07, "lower_mark_eV": -4.7, "upper_mark_eV": -3.3}}, "states_at_the_fermi_level_per_eV_per_atom": 0.016, "mean_states_per_eV_per_atom_in_ranges_from_the_fermi_level": {"−1.5 to 0 eV": 0.54, "−0.3 to 0 eV": 0.024, "0 to 0.3 eV": 0.053, "0 to 1.5 eV": 0.47}, "shares_at_the_fermi_level_percent": {"Ba 5d": 52, "Sn 5p": 28, "Sr 4d": 14, "the rest": 6}, "states_at_the_fermi_level_per_eV_per_atom_of_its_element": {"Ba 5d": 0.02, "Sr 4d": 0.011, "Sn 5s": 0.0, "Sn 5p": 0.022, "O 2p": 0.0}}, "ground_state": {"method": "r²SCAN+rVV10", "program": "our DFT code", "energy_above_hull_meV_per_atom": 24, "magnetic_order": "none"}, "notes_on_the_results": {"notes": ["Within 1.5 eV of the Fermi level the density of states, per eV and atom and averaged over about 0.1 eV, is highest (0.96) at −1.20 eV. It stays above half of that from −1.98 to −0.63 eV, which reaches beyond those 1.5 eV. Within 1.5 eV of the Fermi level it is lowest (0.010) at −0.05 eV.", "The remaining notes are on the crystal's structure and ground state.", "The ground state's bands, in r²SCAN+rVV10, touch or overlap only slightly, and that functional can close a real gap."]}, "run_times": {"this_property": ["Our DFT code, r²SCAN+rVV10 single point with density of states, 2 runs (10 atoms, 7×7×7 k-mesh, 12×12×12 k-mesh for the density of states): 46 s to 1.8 min each on 16 vCPUs.", "Of these, the runs added for the analysis of the shells (methods run: r²SCAN+rVV10) used 28 vCPU-minutes.", "Of these, the runs added for the analysis of the Fermi level (methods run: r²SCAN+rVV10) used 12 vCPU-minutes.", "A calculation may also rest on runs that weren't added for it."]}}